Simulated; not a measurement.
{"formula": "ZrNbW4", "space_group": "F-43m", "property": "optical response and colour of a metal", "method": {"name": "r²SCAN", "program": "dft", "known_error": "In our tests on 21 metals, its reflectance near 633 nm missed the measured one by 4 percentage points in the median, but by 19 to 28 in copper, TiN and AuAl₂, and in an earlier test by 38 in VN."}, "notes": ["The spectrum is that of independent particles, without local fields or spin–orbit coupling. The free electrons' damping isn't calculated, but taken as 0.1 eV. The transitions between bands are smeared by 0.1 eV, and their lifetimes, which would smooth peaks and dips, are left out.", "A reflectance is a flat surface's at normal incidence, and the colour is that of its mirror reflection in daylight. They and ε are means over polarisations. The film is free-standing and has that mean ε, and the sunlight is AM1.5G. The sphere is far smaller than the wavelength, and a value for a range is a mean over photon energy.", "The lowest plasmon is taken as the first energy at which ε₁ rises through zero with an ε₂ under 2, or under 5 if that zero is sharp. The strongest peak of energy loss can lie far higher. Over 8 eV ε₁ often grazes zero, so the plasmon can be many eV wide, and another zero could have counted. Its energy hasn't been tested against measurement."], "structure": {"cell": {"a": 7.551}, "sites": [["Zr", "4a", 0, 0, 0], ["Nb", "4c", 0.25, 0.25, 0.25], ["W", "16e", 0.6249, 0.6249, 0.6249]], "relaxed_in": "r²SCAN", "starting_structure": "a calculated one from the Alexandria database"}, "values": {"unscreened_plasma_energy_of_free_electrons_eV": 4.92, "lowest_plasmon_eV": 21.02, "interband_onset_eV": null, "reflectance_percent": {"450 nm": 59, "550 nm": 59, "633 nm": 58, "650 nm": 58}, "permittivity_at_633_nm": {"ε1": 13, "ε2": 33}, "interband_ε2": {"0.5 eV": 17, "0.75 eV": 17, "1 eV": 19, "1.25 eV": 24, "1.5 eV": 32, "2 eV": 33, "3 eV": 25, "5 eV": 15}, "colour_CIELAB": {"L*": 81, "a*": -1, "b*": 0, "C*": 1}, "sunlight_absorbed_by_an_opaque_piece_percent": 42, "daylight_through_a_10_nm_film_percent": 12, "absorption_of_a_small_sphere_in_water_um2_per_um3": {"400 to 700 nm": 8.2, "700 to 1350 nm": 3.1}, "mean_interband_ε2_from_800_to_2500_nm": 22}, "ground_state": {"method": "r²SCAN", "program": "dft", "energy_above_hull_meV_per_atom": 69, "magnetic_order": "none"}, "notes_on_the_results": {"notes": ["The mean ε₁ first rises through zero at 0.80 eV, but with an ε₂ of 21 that is too damped to count as a plasmon. The lowest zero that is sharp, or has little loss, is the plasmon at 21.02 eV.", "Up to 8 eV, the mean ε₂ of the transitions between bands has a local peak of 35 at 2.3 eV. It is already over 1 at 0.3 eV, the lowest energy that is looked at, so no onset is given. A clear window, in which it stays under 1 just above the plasmon, is looked for only where the plasmon lies under 5 eV.", "The absorption of a small sphere of it in water has no strong, clear peak between 0.5 and 5 eV, but rises to 35 μm² per μm³ by 5 eV. The sphere's plasmon needs ε₁ near −3.5 and a small ε₂."]}, "run_times": {"this_property": ["r²SCAN single point with independent-particle optics (6 atoms, 8×8×8 k-mesh, 105 bands, k·p interpolation between the k-points): 43 s on 4 vCPUs (AMD EPYC)."]}}